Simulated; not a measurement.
{"title": "Selective deposition: binding and first reactions of hexyne [3-hexyne] on bare cubic TaN(100), distorted", "notation": "A star marks what is bound to the surface.", "series": [{"series": "Selective deposition: hexyne [3-hexyne] on each surface", "what_changes": "the surface"}, {"series": "Selective deposition: each inhibitor on bare cubic TaN(100), distorted", "what_changes": "the inhibitor"}], "method": {"slab": "The slab was cut from the bulk crystal, with 3 atomic layers. The lowest is held at the bulk's places. The best arrangements from annealing with the learned potential PET-MAD-S were at most 0.01 eV lower in DFT. For this record DFT relaxed all but the 32 held atoms of the slab's 96 (Ta₄₈N₄₈), in a periodic cell of 12.41 by 12.41 Å at 90° (1.54 nm²) that is 27.5 Å high.", "dft": "Plane-wave PAW DFT, with a cutoff of 510 eV (around which the plane waves fade out), a 3×3 mesh of k-points centred on Γ, Gaussian smearing of 0.2 eV and a dipole correction. Each gas is one molecule in a box, at the same cutoff. Structures were converged on r²SCAN+rVV10's own forces, to 0.03 eV/Å unless a doubt says otherwise, by our optimiser, in which a learned potential only chooses the next point. Each energy is then a single point with a search for lower electronic states, magnetic ones included. The values in optB88-vdW, rev-vdW-DF2 and RPBE are such single points on r²SCAN+rVV10's structures, and not those methods' own minima or saddles. RPBE has no dispersion term, so can put a state that dispersion binds, as it does a large adsorbed molecule, far too high.", "search_for_poses": "Poses of the whole molecule were proposed by the learned potential PET-MAD-S 1.6.0 and another learned potential, from 240 starts and by brief heating. DFT relaxed 7 of the lowest. The bound state is the lowest that stayed whole, of those and of the reactions' own starts, and a lower one may exist.", "search_for_reactions": "The sorts of reaction were chosen by rule, from the molecule's groups and the face's sites. Each was searched with the potential PET-MAD (PET-MAD-S 1.6, learned from r²SCAN without spin), with D3(BJ) added, from many docked starts at a few sites of each kind and from the lowest poses, by climbing from half-made bonds and by driving them. It would flatten this face, so its forces on the face's atoms were shifted to vanish at DFT's structure. DFT followed the likeliest paths of the likeliest sorts, going by their tops and by how firmly their products are held. A product is its own path's, and a lower one may lie at another site. A saddle has a negative curvature in DFT, and was followed down on both sides. No barrier was searched for between the gas, the bound state and a path's own start. A lower path, or another reaction altogether, may exist.", "warnings": "The optimiser's points go through the program's interface for dynamics, which can warn of a trajectory's energy whenever the search jumps to an unrelated structure. A real change of electronic state at a given structure shows against its single point, and is then listed as a doubt.", "states": "All of these are r²SCAN+rVV10's, unless a key names another method. An atom's number is its place in the cell, and a bonded neighbour is any atom within about 1.3 times the sum of the covalent radii, which at a saddle can be a mere contact. Energies count from the surface before the step, with any arriving gas far away. An imaginary wavenumber is from DFT's curvature along a direction that the optimiser's model gave, so its size is a lower limit. Atoms' moments are Hirshfeld's. Where a molecule has no bound empty level, its LUMO is a state of its box. A d band's centre is taken from 10 eV below the Fermi level to 5 eV above. The dipole is the whole cell's, and is positive where its positive end is on top. Lists of vibrations hold the other atoms still, and so can give a smaller imaginary one. Positions are those of the molecule and the atoms that hold it, with the vacuum along +z."}, "known_errors": ["This method's transition states missed our check against measurements: r²SCAN+rVV10 put 18 of 19, mostly of small molecules on silicon and metals, lower against the gas than experiments do, and was off by 0.38 eV on average (76% of their mean size, or 3.7 decades in a rate at 250 °C), and rev-vdW-DF2 by 0.30 eV (59%). A second check judged r²SCAN+rVV10's mean errors by pass marks that we fixed beforehand. Its measurements are mostly of small molecules, and its desorptions mostly of weakly bound ones, near 200 K. The 55 free-energy barriers to desorption from metals were 22% off, mostly too high, which passes, but is no better than guessing one value for all (rev-vdW-DF2 was 30% off, mostly too low, and misses). Without Au and Ag r²SCAN+rVV10's error is 32%, which would miss. The 31 on bare oxides and graphite were 18% off, which passes (rev-vdW-DF2 was 29% off, and misses). The 20 prefactors of desorption were 1.5 decades off, mostly too high, which only just passes, but is no better than guessing one value for all. The 16 free-energy barriers to a first reaction on metals were 26% off, mostly too low, which misses (rev-vdW-DF2 was 26% off, mostly too low, and misses). The 14 free-energy barriers to a layer's decomposition on metals were 51% off, mostly too high, which misses, and is no better than guessing one value for all (rev-vdW-DF2 was 50% off, and misses). The worst was four times too high, in a perfect layer that left its fragments no free site, and 3 more layers gave no value. The 10 chances that a precursor reacts at a collision were 4.2 decades off, too high in 8, which misses, and is no better than guessing one value for all (rev-vdW-DF2 was 4.0 decades off, too high in 8, and misses). About half of those references are our estimates from the dose that saturates a face, whereas the calculation is for its best site. The 12 chances that H₂ or CH₄ reacts at a collision with a metal were 1.6 decades off, too high in 12, which passes (rev-vdW-DF2 was 1.0 decades off, too high in 10, and passes). The 43 full layers' densities were 27% off, which misses. On metals the outcome was right for 42 of 43 molecules that react on heating, and 18 of 27 that leave whole, which misses. Another 5 of its slowest cases hadn't ended. No rate was checked for a precursor of Mo, Ru or Hf, on a native oxide, or for any precursor on a layer.", "In r²SCAN+rVV10, 39 bound states moved by 0.02 eV on average (1% of the binding), and by 0.2 eV at most. The tops of 34 fastest reactions moved by 0.11 eV (11% of the barrier): four were lower by 0.1 to 0.5 eV, and three were higher, the worst by 0.8 and 1.2 eV. Once a slower reaction's top fell by 0.5 eV, which made it the fastest. Both searches share their potentials and their rules for sites, so they can miss the same path.", "Outside the rates, energies are electronic ones, extrapolated to no smearing, with no zero-point, thermal or entropy terms and no spin–orbit coupling. They hold for this slab and coverage, and the slab's size wasn't varied for this case.", "The face is one ideal slab, without steps, defects or impurities other than any that its description names, and it carries one such molecule in each cell.", "These are calculated steps on ideal slabs, and no forecast of whether or where a film grows, even where the methods agree. A rule that we built on such steps called 22 of 50 published cases of selective deposition rightly (44%), where always saying “no selectivity” gets 25.", "The TaN(100) slab isn't in its lowest form. The values here count from the slab as it was prepared, unless they say otherwise. We didn't test whether a state has taken a lower form.", "Our TaN(100) has only three planes, which may be too few. "], "doubts": ["Real cubic TaN has vacancies. This perfect, thin slab distorts, which lifts one top N in four and lowers the energy by about 0.17 eV for each top Ta. That pattern is this cell's, not a measured one, and an adsorbate can change it.", "Some of these results are doubtful; see the notes after them."], "binding": {"value": {"quantity": "adsorption energy, which is negative where it binds. With its sign turned it's the barrier to desorption, if none lies in the way of adsorption", "eV": {"r²SCAN+rVV10": -2.47, "optB88-vdW": -2.24, "rev-vdW-DF2": -2.07, "RPBE": -0.94}, "agreement": "The slab's 3 methods with dispersion agree on the sign, and span 0.40 eV, or 16% of r²SCAN+rVV10's value. RPBE, without dispersion, has the same sign as r²SCAN+rVV10."}, "relaxed_poses_above_the_lowest_in_r²SCAN+rVV10_eV": "0.00, 0.02, 0.07, 0.08, 0.70 (it reacted), 0.75 (it reacted), 0.76 (it reacted). These are the relaxations' own energies, before any search for a lower magnetic state.", "held_by": "2 bonds between its C and the face's Ta", "shortest_distances_Å": {"its C to the face's Ta": 2.06}, "its_most_stretched_bond": "C–C, by 10%", "states": {"the surface alone": {"bonded_neighbours_Å": {"Ta79": "N63 2.13, N90 2.15, N91 2.21, N94 2.26, N95 2.31"}, "bader_charges_e": {"Ta79": 1.81}, "moments_muB": {"cell": 0.12, "Ta79": 0.01}, "work_function_eV": 3.34, "d_band_centres_from_the_fermi_level_eV": {"Ta79": -0.02}, "dipole_e_Å": 0.33}, "the free molecule": {"bonded_neighbours_Å": {"C97": "H105 1.09, H103 1.09, H104 1.09, C98 1.53", "C99": "C100 1.21, C98 1.45", "C100": "C99 1.21, C101 1.45"}, "bader_charges_e": {"C97": 0.06, "C99": -0.21, "C100": -0.21}, "homo_lumo_gap_eV": {"r²SCAN+rVV10": 5.93}}, "the bound molecule": {"bonded_neighbours_Å": {"Ta79": "C99 2.06, C100 2.07, N95 2.19, N90 2.21, N94 2.27, N91 2.31, N63 2.62", "C97": "H104 1.09, H105 1.09, H103 1.10, C98 1.53", "C99": "C100 1.33, C98 1.49, Ta79 2.06", "C100": "C99 1.33, C101 1.48, Ta79 2.07"}, "bader_charges_e": {"Ta79": 2.29, "C97": 0.03, "C99": -0.42, "C100": -0.42, "sum over the atoms from the gas": -0.75}, "moments_muB": {"cell": 0.83, "Ta79": 0.0, "C97": 0.0, "C99": 0.0, "C100": 0.0}, "work_function_eV": 3.05, "dipole_e_Å": 0.57}}, "vibrations": {"method": "r²SCAN+rVV10, harmonic, with imaginary wavenumbers written as negative", "moving_atoms": "C6H10", "zero_point_energy_less_the_reactants_eV": 0.01, "wavenumbers_per_cm": [3100, 3091, 3060, 3048, 3018, 3003, 2981, 2976, 2962, 2899, 1698, 1502, 1486, 1475, 1472, 1462, 1455, 1392, 1352, 1312, 1308, 1274, 1270, 1180, 1106, 1077, 1065, 1044, 997, 937, 833, 802, 777, 634, 569, 480, 411, 326, 279, 241, 195, 143, 131, 84, 79, 64, 52, 37]}, "positions_Å": "N63 1.50 10.74 8.22; Ta79 1.61 10.86 10.84; N90 0.07 9.31 10.48; N91 -0.02 12.41 10.34; N94 3.14 9.27 10.32; N95 3.06 12.39 10.28; C97 -1.39 10.97 13.34; C98 -0.02 11.49 13.78; C99 1.04 11.13 12.80; C100 2.26 10.59 12.79; C101 3.28 10.11 13.75; C102 4.39 11.16 13.94; H103 -1.74 11.52 12.45; H104 -2.16 11.14 14.09; H105 -1.35 9.90 13.13; H106 0.22 11.11 14.78; H107 -0.06 12.58 13.87; H108 2.83 9.88 14.72; H109 3.74 9.19 13.37; H110 4.88 11.39 12.99; H111 5.15 10.80 14.63; H112 3.98 12.09 14.32"}, "notes_on_the_binding": ["In optB88-vdW the atoms' moments differ much from r²SCAN+rVV10's in the surface alone and the bound molecule.", "In rev-vdW-DF2 the atoms' moments differ much from r²SCAN+rVV10's in the surface alone and the bound molecule.", "In RPBE the atoms' moments differ much from r²SCAN+rVV10's in the surface alone and the bound molecule."], "reactions": [{"sort": "scission of one of its C–H bonds on the face's metal atoms", "equation": "hexyne → C₆H₉* + H*, by C–H scission, on the face's metal atoms", "reacting_bonds": {"where_the_path's_search_began": "at a C bonded to one C and three H, over one Ta atom", "bonds_to_break": ["C97–H103"], "pairs_that_the_search_drew_together": ["H103–Ta74", "C97–Ta74"]}, "outcome": "One saddle was found on the path.", "doubts": ["Some of these results are doubtful; see the notes after them."], "values": [{"quantity": "barrier, from the bound molecule to the highest saddle", "eV": {"r²SCAN+rVV10": 1.11, "optB88-vdW": 1.21, "rev-vdW-DF2": 1.17, "RPBE": 1.45}, "agreement": "The slab's 3 methods with dispersion span 0.10 eV, or 9% of r²SCAN+rVV10's value."}, {"quantity": "energy of the highest saddle, from the reactants apart", "eV": {"r²SCAN+rVV10": -1.36, "optB88-vdW": -1.03, "rev-vdW-DF2": -0.9, "RPBE": 0.52}, "agreement": "The slab's 3 methods with dispersion agree on the sign, and span 0.46 eV, or 34% of r²SCAN+rVV10's value. RPBE, without dispersion, has the opposite sign to r²SCAN+rVV10."}, {"quantity": "reaction energy with all the products on the surface, from the reactants apart", "eV": {"r²SCAN+rVV10": -3.01, "optB88-vdW": -2.68, "rev-vdW-DF2": -2.48, "RPBE": -1.04}, "agreement": "The slab's 3 methods with dispersion agree on the sign, and span 0.53 eV, or 18% of r²SCAN+rVV10's value. RPBE, without dispersion, has the same sign as r²SCAN+rVV10."}], "notes": ["In optB88-vdW the atoms' moments differ much from r²SCAN+rVV10's in the surface before the step, the path's start, the saddle and the path's end.", "In rev-vdW-DF2 the atoms' moments differ much from r²SCAN+rVV10's in the surface before the step, the path's start, the saddle and the path's end.", "In RPBE the atoms' moments differ much from r²SCAN+rVV10's in the surface before the step, the path's start, the saddle and the path's end."], "states": [{"state": "the path's start", "is": "a minimum", "energy_eV": -2.43, "lengths_Å": {"C97–H103": 1.1, "H103–Ta74": 2.6, "C97–Ta74": 3.56}, "bonded_neighbours_Å": {"Ta74": "N58 2.11, N90 2.17, N89 2.20, N86 2.25, N85 2.32", "C97": "H104 1.09, H105 1.09, H103 1.10, C98 1.53", "H103": "C97 1.10"}, "bader_charges_e": {"Ta74": 1.87, "C97": 0.05, "H103": -0.06, "sum over the atoms from the gas": -0.77}, "moments_muB": {"cell": 0.27, "Ta74": -0.02, "C97": 0.0, "H103": 0.0}, "work_function_eV": 3.08, "dipole_e_Å": 0.59, "other_bonds_since_the_reactants": "Ta75–C99 and Ta75–C100 formed, and N59–Ta75 parted"}, {"state": "the saddle", "is": "a saddle", "energy_eV": -1.36, "lengths_Å": {"C97–H103": 1.52, "H103–Ta74": 1.83, "C97–Ta74": 2.38}, "imaginary_wavenumber_per_cm": 1094, "bonded_neighbours_Å": {"Ta74": "H103 1.83, N89 2.15, N90 2.18, N58 2.30, N86 2.40, N85 2.44, C97 2.38", "C97": "H105 1.09, H104 1.10, C98 1.53, Ta74 2.38", "H103": "Ta74 1.83"}, "bader_charges_e": {"Ta74": 1.87, "C97": -0.27, "H103": -0.16, "sum over the atoms from the gas": -1.15}, "moments_muB": {"cell": 1.09, "Ta74": 0.0, "C97": 0.0, "H103": 0.0}, "work_function_eV": 3.17, "dipole_e_Å": 0.47, "other_bonds_since_the_reactants": "Ta75–C99 and Ta75–C100 formed, and N59–Ta75 parted"}, {"state": "the path's end", "is": "a minimum", "energy_eV": -3.01, "lengths_Å": {"C97–H103": 3.33, "H103–Ta74": 3.54, "C97–Ta74": 2.22}, "bonded_neighbours_Å": {"Ta74": "N89 2.16, N90 2.19, N85 2.26, N86 2.26, N58 2.34, C97 2.22", "C97": "H105 1.10, H104 1.10, C98 1.54, Ta74 2.22", "H103": "Ta78 1.79"}, "bader_charges_e": {"Ta74": 2.14, "C97": -0.36, "H103": -0.48, "sum over the atoms from the gas": -1.6}, "moments_muB": {"cell": 1.42, "Ta74": 0.01, "C97": 0.0, "H103": 0.0}, "work_function_eV": 3.41, "dipole_e_Å": 0.27, "other_bonds_since_the_reactants": "Ta75–C99, Ta75–C100 and Ta78–H103 formed, and N59–Ta75 parted"}], "vibrations_at_its_top": {"method": "r²SCAN+rVV10, harmonic, with imaginary wavenumbers written as negative", "moving_atoms": "C6H10Ta", "zero_point_energy_less_the_reactants_eV": -0.13, "wavenumbers_per_cm": [3096, 3061, 3054, 3013, 3003, 2978, 2967, 2944, 2922, 1719, 1676, 1484, 1478, 1454, 1446, 1425, 1370, 1318, 1301, 1274, 1239, 1174, 1140, 1089, 1067, 1059, 1022, 999, 937, 884, 831, 785, 707, 647, 527, 494, 420, 370, 316, 304, 233, 212, 158, 150, 138, 122, 97, 87, 66, 40, -1093]}, "positions_Å": {"the saddle": "N58 10.79 7.57 8.12; Ta74 11.11 7.76 10.39; Ta75 10.81 10.86 10.85; N85 9.26 6.17 10.34; N86 9.33 9.37 10.29; N89 12.36 6.02 10.48; N90 12.44 9.49 10.26; C97 10.95 7.71 12.77; C98 11.31 8.96 13.57; C99 10.99 10.16 12.77; C100 10.48 11.38 12.83; C101 9.94 12.33 13.84; C102 10.42 13.76 13.62; H103 12.18 7.79 11.88; H104 9.86 7.66 12.64; H105 11.26 6.78 13.25; H106 12.39 8.96 13.79; H107 10.80 8.96 14.55; H108 8.84 12.31 13.78; H109 10.20 12.01 14.86; H110 11.51 13.82 13.60; H111 10.05 14.44 14.39; H112 10.03 14.15 12.66", "the path's end": "N58 10.85 7.59 8.07; Ta74 10.90 7.77 10.40; Ta75 10.83 10.90 10.83; Ta78 13.92 7.69 10.36; N85 9.28 6.19 10.38; N86 9.29 9.35 10.30; N89 12.35 6.17 10.59; N90 12.43 9.34 10.36; C97 10.68 7.75 12.61; C98 11.31 8.90 13.40; C99 10.99 10.18 12.73; C100 10.57 11.43 12.81; C101 10.19 12.46 13.82; C102 10.65 13.86 13.41; H103 13.98 7.65 12.15; H104 9.59 7.76 12.79; H105 11.04 6.79 13.01; H106 12.40 8.78 13.37; H107 11.01 8.90 14.46; H108 9.10 12.46 13.92; H109 10.60 12.21 14.80; H110 11.73 13.88 13.22; H111 10.43 14.61 14.17; H112 10.11 14.19 12.51"}, "notes_on_the_results": {"doubts": ["The single point of the path's start has a force of 0.22 eV/Å, where the run that made its structure had 0.02. That run had no spin, and the single point has moments.", "The single point of the saddle has a force of 0.16 eV/Å, where the run that made its structure had 0.02. That run had no spin, and the single point has moments.", "The single point of the path's end has a force of 0.25 eV/Å, where the run that made its structure had 0.03. That run had no spin, and the single point has moments."]}}, {"sort": "a reaction in which its C bonds to the face's N", "equation": "hexyne → C₆H₁₀*, with new covalent bonds", "reacting_bonds": {"where_the_path's_search_began": "as in a pose that reacted while it was relaxed", "bonds_to_form": ["C100–N81"], "pairs_that_the_search_drew_together": ["C99–Ta70"]}, "outcome": "One saddle was found on the path. The product has a lower form, which a learned potential found and DFT relaxed, and the way to it wasn't calculated. The reaction energy is that form's.", "doubts": ["Some of these results are doubtful; see the notes after them."], "values": [{"quantity": "barrier, from the bound molecule to the highest saddle", "eV": {"r²SCAN+rVV10": 1.33, "optB88-vdW": 1.41, "rev-vdW-DF2": 1.35, "RPBE": 1.76}, "agreement": "The slab's 3 methods with dispersion span 0.08 eV, or 6% of r²SCAN+rVV10's value."}, {"quantity": "energy of the highest saddle, from the reactants apart", "eV": {"r²SCAN+rVV10": -1.13, "optB88-vdW": -0.83, "rev-vdW-DF2": -0.72, "RPBE": 0.83}, "agreement": "The slab's 3 methods with dispersion agree on the sign, and span 0.41 eV, or 36% of r²SCAN+rVV10's value. RPBE, without dispersion, has the opposite sign to r²SCAN+rVV10."}, {"quantity": "reaction energy with all the products on the surface, from the reactants apart", "eV": {"r²SCAN+rVV10": -2.33, "optB88-vdW": -1.88, "rev-vdW-DF2": -1.77, "RPBE": -0.37}, "agreement": "The slab's 3 methods with dispersion agree on the sign, and span 0.56 eV, or 24% of r²SCAN+rVV10's value. RPBE, without dispersion, has the same sign as r²SCAN+rVV10."}], "notes": ["Where two minima follow each other on the path, the saddle between them wasn't located. They can differ in conformation or in bonding.", "In optB88-vdW the atoms' moments differ much from r²SCAN+rVV10's in the surface before the step, the path's start, the saddle, the path's end and the settled product.", "In rev-vdW-DF2 the atoms' moments differ much from r²SCAN+rVV10's in the surface before the step, the path's start, the saddle, the path's end and the settled product.", "In RPBE the atoms' moments differ much from r²SCAN+rVV10's in the surface before the step, the path's start, the saddle, the path's end and the settled product."], "states": [{"state": "the saddle", "is": "a saddle", "energy_eV": -1.13, "lengths_Å": {"C100–N81": 1.95, "C99–Ta70": 2.1}, "imaginary_wavenumber_per_cm": 285, "bonded_neighbours_Å": {"Ta70": "C99 2.10, N82 2.19, N86 2.22, N54 2.37, N81 2.37, N85 2.41", "N81": "Ta66 2.13, Ta65 2.18, Ta38 2.24, Ta69 2.28, Ta70 2.37", "C99": "C100 1.40, C98 1.51, Ta70 2.10, Ta69 2.50", "C100": "C99 1.40, C101 1.49, Ta69 2.13"}, "bader_charges_e": {"Ta70": 1.88, "N81": -1.56, "C99": -0.5, "C100": -0.29, "sum over the atoms from the gas": -0.71}, "moments_muB": {"cell": 1.11, "Ta70": 0.0, "N81": 0.0, "C99": 0.0, "C100": 0.0}, "work_function_eV": 2.92, "dipole_e_Å": 0.65, "other_bonds_since_the_reactants": "Ta65–H110, Ta69–C99 and Ta69–C100 formed"}, {"state": "the settled product", "bonded_neighbours_Å": {"Ta70": "H106 2.14, N54 2.20, N85 2.22, N82 2.23, N86 2.30, C99 2.25, C98 2.61", "N81": "C100 1.41, Ta65 2.02, Ta66 2.04", "C99": "C100 1.47, C98 1.50, Ta69 2.04, Ta70 2.25", "C100": "N81 1.41, C99 1.47, C101 1.53, Ta65 2.30, Ta69 2.49"}, "bader_charges_e": {"Ta70": 1.79, "N81": -1.34, "C99": -0.71, "C100": 0.1}, "moments_muB": {"cell": -0.28, "Ta70": 0.0, "N81": 0.0, "C99": 0.0, "C100": 0.0}, "work_function_eV": 3.15, "dipole_e_Å": 0.43}], "notes_on_the_results": {"doubts": ["The single point of the path's start has a force of 0.12 eV/Å, where the run that made its structure had 0.02. That run had no spin, and the single point has moments.", "The single point of intermediate 1 has a force of 0.19 eV/Å, where the run that made its structure had 0.03. That run had no spin, and the single point has moments.", "The single point of the saddle has a force of 0.19 eV/Å, where the run that made its structure had 0.03. That run had no spin, and the single point has moments.", "The single point of the path's end has a force of 0.20 eV/Å, where the run that made its structure had 0.01. That run had no spin, and the single point has moments.", "The single point of the settled product has a force of 0.12 eV/Å, where the run that made its structure had 0.03. That run had no spin, and the single point has moments."]}}, {"sort": "scission of one of its C–H bonds at the face's N", "equation": "hexyne → C₆H₉* + H*, by C–H scission, with the H going to the face's N", "reacting_bonds": {"where_the_path's_search_began": "at a C bonded to one C and three H, with the molecule's H brought to an N atom bonded to five Ta, and its C to a Ta atom bonded to five N", "bonds_to_form": ["H112–N85"], "bonds_to_break": ["C102–H112"], "pairs_that_the_search_drew_together": ["C102–Ta73"]}, "outcome": "One saddle was found on the path.", "doubts": ["Some of these results are doubtful; see the notes after them."], "values": [{"quantity": "barrier, from the bound molecule to the highest saddle", "eV": {"r²SCAN+rVV10": 1.42, "optB88-vdW": 1.55, "rev-vdW-DF2": 1.43, "RPBE": 1.82}, "agreement": "The slab's 3 methods with dispersion span 0.13 eV, or 9% of r²SCAN+rVV10's value."}, {"quantity": "energy of the highest saddle, from the reactants apart", "eV": {"r²SCAN+rVV10": -1.04, "optB88-vdW": -0.69, "rev-vdW-DF2": -0.63, "RPBE": 0.88}, "agreement": "The slab's 3 methods with dispersion agree on the sign, and span 0.41 eV, or 39% of r²SCAN+rVV10's value. RPBE, without dispersion, has the opposite sign to r²SCAN+rVV10."}, {"quantity": "reaction energy with all the products on the surface, from the reactants apart", "eV": {"r²SCAN+rVV10": -2.27, "optB88-vdW": -1.99, "rev-vdW-DF2": -1.79, "RPBE": -0.56}, "agreement": "The slab's 3 methods with dispersion agree on the sign, and span 0.48 eV, or 21% of r²SCAN+rVV10's value. RPBE, without dispersion, has the same sign as r²SCAN+rVV10."}], "notes": ["In optB88-vdW the atoms' moments differ much from r²SCAN+rVV10's in the surface before the step, the path's start, the saddle and the path's end.", "In rev-vdW-DF2 the atoms' moments differ much from r²SCAN+rVV10's in the surface before the step, the path's start, the saddle and the path's end.", "In RPBE the atoms' moments differ much from r²SCAN+rVV10's in the surface before the step, the path's start, the saddle and the path's end."], "states": [{"state": "the saddle", "is": "a saddle", "energy_eV": -1.05, "lengths_Å": {"H112–N85": 1.29, "C102–H112": 1.52, "C102–Ta73": 2.42}, "angles_deg": {"C102–H112–N85": 172}, "imaginary_wavenumber_per_cm": 1376, "bonded_neighbours_Å": {"Ta73": "H112 2.04, N92 2.16, N57 2.19, N88 2.22, N89 2.24, N85 2.37, C102 2.42", "N85": "H112 1.29, Ta70 2.23, Ta69 2.26, Ta42 2.34, Ta73 2.37, Ta74 2.46", "C102": "H110 1.10, H111 1.10, C101 1.54, Ta73 2.42", "H112": "N85 1.29, Ta73 2.04"}, "bader_charges_e": {"Ta73": 1.95, "N85": -1.73, "C102": -0.39, "H112": 0.34, "sum over the atoms from the gas": -0.81}, "moments_muB": {"cell": 0.95, "Ta73": 0.0, "N85": 0.0, "C102": 0.0, "H112": 0.0}, "work_function_eV": 3.16, "dipole_e_Å": 0.5, "other_bonds_since_the_reactants": "Ta76–C99 and Ta76–C100 formed, and N60–Ta76 parted"}, {"state": "the path's end", "is": "a minimum", "energy_eV": -2.27, "lengths_Å": {"H112–N85": 1.03, "C102–H112": 2.57, "C102–Ta73": 2.24}, "bonded_neighbours_Å": {"Ta73": "N88 2.20, N89 2.23, N85 2.31, N57 2.36, N92 2.36, C102 2.24", "N85": "H112 1.03, Ta70 2.21, Ta69 2.26, Ta74 2.29, Ta73 2.31", "C102": "H111 1.10, H110 1.10, C101 1.54, Ta73 2.24", "H112": "N85 1.03"}, "bader_charges_e": {"Ta73": 1.93, "N85": -1.52, "C102": -0.35, "H112": 0.34, "sum over the atoms from the gas": -0.86}, "moments_muB": {"cell": 1.13, "Ta73": 0.01, "N85": 0.0, "C102": 0.0, "H112": 0.0}, "work_function_eV": 3.26, "dipole_e_Å": 0.42, "other_bonds_since_the_reactants": "Ta76–C99 and Ta76–C100 formed, and Ta34–N93, Ta36–N95, Ta42–N85 and N60–Ta76 parted"}], "notes_on_the_results": {"doubts": ["By the path's end, Ta34–N93 parted too. The energies include that.", "The single point of the path's start has a force of 0.14 eV/Å, where the run that made its structure had 0.03. That run had no spin, and the single point has moments.", "The single point of the saddle has a force of 0.12 eV/Å, where the run that made its structure had 0.01. That run had no spin, and the single point has moments.", "The single point of the path's end has a force of 0.20 eV/Å, where the run that made its structure had 0.02. That run had no spin, and the single point has moments."]}}], "rates": {"about": "Rates are by transition-state theory, from each named method's energies on r²SCAN+rVV10's structures, with a value for each temperature. The spread is the range of the methods' logarithms. rev-vdW-DF2 and optB88-vdW are close kin, so their agreement shows little. Gases are ideal, with their translation, rigid rotation, symmetry number and spin. Calculated vibrations are r²SCAN+rVV10's harmonic ones, of the whole molecule and of the surface's light atoms that it engages. A small imaginary one counts as real, and any under 50 cm⁻¹ is raised to that. Estimated vibrations come from a rule of ours, which turns a gas's rigid motions into soft vibrations and is fitted to calculated ones, so their prefactors are only typical ones. On 919 calculated states, most of them outside that fit, it misses the free energy's thermal part by 12% on average (about 13-fold in a rate at 280 °C), and by far more with bulky ligands, so it's shifted to match a like calculated state where there is one. Every site is taken to cover 0.2 nm², to match the calculated one, to ignore its neighbours and to trap each molecule that strikes it while it's empty. Desorption follows from that by detailed balance. “At once” marks a constant over kT/h, about 10¹³ s⁻¹, where this theory fails and no spread is given. A reaction's rate is how fast an unreacted site is converted for good, if that were its only reaction. A product can fall back until its by-product leaves, or until a further step uses it up, which is assumed to take a second. Only the time that a site spends unreacted is counted, so a rate can exceed that step's. An H atom that splits off an arriving molecule on a metal is assumed not to return. The rate includes the wait for a molecule, so it can't exceed the collisions, and methods that all reach that limit may still differ on the barrier. Tunnelling, other conformers and a weakly bound molecule's free gliding are left out, so the spread isn't the whole error. These are single steps on an ideal face, and not rates of growth.", "celsius": [150, 250, 350, 450], "gas_pressure_Pa": 10, "log10_collisions_with_a_site_per_second": [4.5, 4.4, 4.4, 4.3], "the_whole_molecule": {"vibrations": "calculated", "entropy_of_adsorption_J_per_mol_K_at_250_C_and_1_bar": -192, "desorption": {"log10_prefactor_per_second_at_250_C": 18.2, "arrhenius_activation_energy_eV_at_250_C": {"r²SCAN+rVV10": 2.41, "rev-vdW-DF2": 2.01, "optB88-vdW": 2.18}, "log10_rate_constant_per_second": {"r²SCAN+rVV10": [-10.6, -5.0, -1.3, 1.3], "rev-vdW-DF2": [-5.8, -1.2, 1.9, 4.1], "optB88-vdW": [-7.8, -2.8, 0.6, 3.0], "spread": [4.8, 3.8, 3.2, 2.8]}}, "log10_share_of_sites_taken_if_it_did_not_react": {"r²SCAN+rVV10": [0.0, 0.0, 0.0, 0.0], "rev-vdW-DF2": [0.0, 0.0, 0.0, -0.2], "optB88-vdW": [0.0, 0.0, 0.0, 0.0], "spread": [0.0, 0.0, 0.0, 0.2]}}, "reactions": [{"equation": "hexyne → C₆H₉* + H*, by C–H scission, on the face's metal atoms", "note": "By r²SCAN+rVV10 at 450 °C its H could return within a second, so its rate holds only if that H is carried off.", "vibrations": "calculated", "over_its_transition_state_from_the_bound_molecule": {"log10_prefactor_per_second_at_250_C": 11.9, "arrhenius_activation_energy_eV_at_250_C": {"r²SCAN+rVV10": 0.97, "rev-vdW-DF2": 1.03, "optB88-vdW": 1.07}, "log10_rate_constant_per_second": {"r²SCAN+rVV10": [0.3, 2.5, 4.0, 5.1], "rev-vdW-DF2": [-0.3, 2.0, 3.6, 4.8], "optB88-vdW": [-0.8, 1.6, 3.3, 4.5], "spread": [1.1, 0.9, 0.7, 0.6]}}, "log10_reverse_rate_constant_per_second": {"r²SCAN+rVV10": [-6.3, -2.5, 0.1, 1.9], "rev-vdW-DF2": [-5.4, -1.8, 0.7, 2.4], "optB88-vdW": [-6.3, -2.5, 0.1, 1.9], "spread": [0.9, 0.7, 0.6, 0.5]}, "log10_chance_that_a_colliding_molecule_reacts_before_it_leaves": {"r²SCAN+rVV10": [0.0, 0.0, 0.0, 0.0], "rev-vdW-DF2": [0.0, 0.0, 0.0, -0.1], "optB88-vdW": [0.0, 0.0, 0.0, 0.0], "spread": [0.0, 0.0, 0.0, 0.1]}, "log10_rate_per_site_per_second_if_it_were_the_only_reaction": {"r²SCAN+rVV10": [0.3, 2.5, 3.9, 4.3], "rev-vdW-DF2": [-0.3, 2.0, 3.5, 4.1], "optB88-vdW": [-0.8, 1.6, 3.2, 4.1], "spread": [1.1, 0.9, 0.7, 0.2]}}, {"equation": "hexyne → C₆H₁₀*, with new covalent bonds", "note": "By r²SCAN+rVV10 at 250 °C its product mostly falls back, so its rate rests on the assumed further step, and would be higher if that is quicker.", "vibrations": "calculated and estimated", "over_its_transition_state_from_the_bound_molecule": {"log10_prefactor_per_second_at_250_C": 12.0, "log10_rate_constant_per_second": {"r²SCAN+rVV10": [-3.5, -0.6, 1.4, 2.9], "rev-vdW-DF2": [-3.7, -0.7, 1.3, 2.8], "optB88-vdW": [-4.4, -1.3, 0.8, 2.4], "spread": [0.9, 0.7, 0.6, 0.5]}}, "log10_rate_per_site_per_second_if_it_were_the_only_reaction": {"r²SCAN+rVV10": [-3.5, -1.9, -1.8, -1.8], "rev-vdW-DF2": [-4.1, -3.5, -3.2, -3.1], "optB88-vdW": [-4.8, -4.0, -3.6, -3.3], "spread": [1.3, 2.1, 1.8, 1.5]}}, {"equation": "hexyne → C₆H₉* + H*, by C–H scission, with the H going to the face's N", "note": "By r²SCAN+rVV10 at 250 °C its product mostly falls back, so its rate rests on the assumed further step, and would be higher if that is quicker.", "vibrations": "calculated and estimated", "over_its_transition_state_from_the_bound_molecule": {"log10_prefactor_per_second_at_250_C": 11.9, "log10_rate_constant_per_second": {"r²SCAN+rVV10": [-3.4, -0.5, 1.5, 2.9], "rev-vdW-DF2": [-3.5, -0.6, 1.4, 2.9], "optB88-vdW": [-4.9, -1.7, 0.5, 2.1], "spread": [1.5, 1.2, 1.0, 0.8]}}, "log10_rate_per_site_per_second_if_it_were_the_only_reaction": {"r²SCAN+rVV10": [-3.5, -2.5, -2.4, -2.2], "rev-vdW-DF2": [-3.9, -3.2, -2.9, -2.9], "optB88-vdW": [-4.9, -2.9, -2.7, -2.5], "spread": [1.4, 0.7, 0.5, 0.7]}}]}, "notes_on_the_results": {"doubts": ["The single point of the bound molecule has a force of 0.14 eV/Å, where the run that made its structure had 0.03. That run had no spin, and the single point has moments."]}, "run_times": ["placing of the adsorbate's starts, by geometry alone: 5 s on 4 vCPUs (Intel Xeon).", "relaxations with a learned potential, and not DFT, 2 runs (112 atoms): 3 to 45 s each on one shared H100.", "anneals by molecular dynamics, and relaxations with a learned potential, and not DFT, 4 runs (112 atoms): 33 to 82 s each on one shared H100.", "search for poses with the learned potential PET-MAD-S 1.6.0 and D3 (112 atoms): 1,500 s on 16 vCPUs (AMD EPYC).", "r²SCAN+rVV10 relaxation, with the learned potential PET-MAD choosing the steps, 10 runs (96 to 112 atoms): 373 to 3,668 s each on 16 vCPUs (AMD EPYC, Intel Xeon).", "r²SCAN+rVV10 single point, with a search for lower electronic states, 13 runs (96 to 112 atoms): 2,720 to 12,167 s each on 32 vCPUs (AMD EPYC, Intel Xeon).", "r²SCAN+rVV10 relaxation of a molecule in the DFT code, with the learned potential PET-MAD choosing the steps (16 atoms): 26 s on 8 vCPUs (AMD EPYC).", "r²SCAN+rVV10 single point of a molecule in the DFT code, with a search for lower electronic states (16 atoms): 24 s on 8 vCPUs (AMD EPYC).", "search for the step's paths with the learned potential PET-MAD and D3(BJ), 2 runs (112 atoms): 2,664 to 3,016 s each on 32 vCPUs (AMD EPYC).", "r²SCAN+rVV10 search for saddles and their ends in the DFT code, with the learned potential PET-MAD choosing the steps, 3 runs (112 atoms): 5,543 to 27,462 s each on 32 vCPUs (AMD EPYC, Intel Xeon).", "rev-vdW-DF2 single point of a molecule in the DFT code, with a search for lower electronic states (16 atoms): 23 s on 8 vCPUs (AMD EPYC).", "optB88-vdW single point of a molecule in the DFT code, with a search for lower electronic states (16 atoms): 21 s on 8 vCPUs (AMD EPYC).", "RPBE single point of a molecule in the DFT code, with a search for lower electronic states (16 atoms): 11 s on 8 vCPUs (AMD EPYC).", "rev-vdW-DF2 single point, with a search for lower electronic states, 9 runs (96 to 112 atoms): 339 to 1,468 s each on 32 vCPUs (AMD EPYC, Intel Xeon).", "optB88-vdW single point, with a search for lower electronic states, 9 runs (96 to 112 atoms): 478 to 1,585 s each on 32 vCPUs (AMD EPYC, Intel Xeon).", "RPBE single point, with a search for lower electronic states, 9 runs (96 to 112 atoms): 605 to 1,831 s each on 32 vCPUs (AMD EPYC, Intel Xeon).", "rev-vdW-DF2 single points on 3 structures in the DFT code, with a search for lower electronic states (112 atoms): 1,442 s on 32 vCPUs (AMD EPYC).", "optB88-vdW single points on 3 structures in the DFT code, with a search for lower electronic states (112 atoms): 1,713 s on 32 vCPUs (AMD EPYC).", "RPBE single points on 3 structures in the DFT code, with a search for lower electronic states (112 atoms): 3,117 s on 32 vCPUs (AMD EPYC).", "r²SCAN+rVV10 single point, with a search for lower electronic states (112 atoms): 6,100 s on 60 vCPUs (AMD EPYC).", "r²SCAN+rVV10 force constants by finite differences in the DFT code, 26 runs (96 to 112 atoms): 893 to 3,501 s each on 16 vCPUs (AMD EPYC, Intel Xeon).", "r²SCAN+rVV10 force constants by finite differences in the DFT code (16 atoms): 395 s on 8 vCPUs (AMD EPYC)."]}